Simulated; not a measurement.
{"title": "A matched pair for the selective deposition of SiO₂: Si(OH)(OtBu)₃, with aniline as the inhibitor, on Cu(111) and on SiOCH", "precursor": "Si(OH)(OtBu)₃ [tris(tert-butoxy)(hydroxy)silane]", "inhibitor": "aniline", "co-reactant": "H₂O [water]", "series": ["Selective deposition: each precursor, after aniline, on two surfaces. The first is bare Cu(111), and the second is methylated amorphous SiO₂ (a model of SiOCH), with 2.8 Si–CH₃ and 1.4 OH per nm²"], "method": "Plane-wave PAW DFT, on periodic slabs. Learned potentials quenched any glass and proposed the poses and paths, and r²SCAN+rVV10 refined the lowest, so it gives the structures, bond lengths and charges. The other functionals' energies are single points on those structures, with hybrids only where the slab has a gap. A lower pose or path may exist, and only a few sorts of first reaction were searched. On a layer those were up to three sorts at what is left of the surface, and one attack on the inhibitor.", "known_errors": "Such calculations failed our test of whether they predict a measured selectivity. A kinetic rule, which we fixed beforehand, turned their energies into a call of growth on one surface, on the other, or with no selectivity. It was right for 22 of 50 published cases (44%), where always saying “no selectivity” is right for 25. Of the 25 selective cases it got 6 and had 3 backwards, and it called 9 of the other 25 selective. Where all the functionals agreed it was right for 19 of 38. On 24 further cases it got 11, as does that same guess. This tests the slabs, the energies and that rule together, and says nothing of any one energy's accuracy. The simpler comparisons of rates that are given here weren't tested themselves, and neither they nor the methods' agreement should be read as a forecast of whether or where a film grows. Each surface is one small, ideal patch, which is taken to stay as it is. A rate is that of the most reactive site that was found, however scarce, so a face with few such sites can seem as reactive as one with many. Steps, grain boundaries, dirt, later reactions, the precursor's decomposition in the gas and the growth of nuclei are left out, so a ratio of first steps' rates isn't a film's selectivity. This method's transition states missed our check against measurements: r²SCAN+rVV10 put 18 of 19, mostly of small molecules on silicon and metals, lower against the gas than experiments do, and was off by 0.38 eV on average (76% of their mean size, or 3.7 decades in a rate at 250 °C), and rev-vdW-DF2 by 0.30 eV (59%). A second check judged r²SCAN+rVV10's mean errors by pass marks that we fixed beforehand. Its measurements are mostly of small molecules, and its desorptions mostly of weakly bound ones, near 200 K. The 55 free-energy barriers to desorption from metals were 22% off, mostly too high, which passes, but is no better than guessing one value for all (rev-vdW-DF2 was 30% off, mostly too low, and misses). Without Au and Ag r²SCAN+rVV10's error is 32%, which would miss. The 31 on bare oxides and graphite were 18% off, which passes (rev-vdW-DF2 was 29% off, and misses). The 20 prefactors of desorption were 1.5 decades off, mostly too high, which only just passes, but is no better than guessing one value for all. The 16 free-energy barriers to a first reaction on metals were 26% off, mostly too low, which misses (rev-vdW-DF2 was 26% off, mostly too low, and misses). The 14 free-energy barriers to a layer's decomposition on metals were 51% off, mostly too high, which misses, and is no better than guessing one value for all (rev-vdW-DF2 was 50% off, and misses). The worst was four times too high, in a perfect layer that left its fragments no free site, and 3 more layers gave no value. The 10 chances that a precursor reacts at a collision were 4.2 decades off, too high in 8, which misses, and is no better than guessing one value for all (rev-vdW-DF2 was 4.0 decades off, too high in 8, and misses). About half of those references are our estimates from the dose that saturates a face, whereas the calculation is for its best site. The 12 chances that H₂ or CH₄ reacts at a collision with a metal were 1.6 decades off, too high in 12, which passes (rev-vdW-DF2 was 1.0 decades off, too high in 10, and passes). The 43 full layers' densities were 27% off, which misses. On metals the outcome was right for 42 of 43 molecules that react on heating, and 18 of 27 that leave whole, which misses. Another 5 of its slowest cases hadn't ended. No rate was checked for a precursor of Mo, Ru or Hf, on a native oxide, or for any precursor on a layer. The SiOCH slab may not be in its lowest form. ", "definitions": "Energies are electronic ones, in eV, with no zero-point term. A binding energy, a top and a reaction energy count from the surface and the molecule apart, and are negative where they lie lower. A reaction's top is its highest saddle, or what stands in for one, and its products may lie higher still. Its barrier is that top above the whole molecule's bound state, as it's given. No barrier was searched between that state and the gas or a path's start, so the desorption barrier is taken as the binding's size. A reaction's values are those of the site where its path was followed, and its product may lie lower at another. A table of the fastest reaction's rates takes each method's own fastest at each temperature. But on a layer each reaction's way in from the gas was followed too, and gives the top where it's the harder step. A layer's loss counts from the intact layer, with any co-reactant apart. It's that of one of the better-held molecules, so a weaker one may go sooner, and the last ones later. A method that has no value for it is given r²SCAN+rVV10's in the fates. Those and the uptakes are a freshly dosed layer's, before any co-reactant. A star marks what is bound to the surface, and ·H a molecule or ligand that has taken up a hydrogen.", "rates": {"about": "Rates are by transition-state theory, from each named method's energies on r²SCAN+rVV10's structures, with a value for each temperature. The spread is the range of the methods' logarithms. rev-vdW-DF2 and optB88-vdW are close kin, so their agreement shows little. Gases are ideal, with their translation, rigid rotation, symmetry number and spin. Calculated vibrations are r²SCAN+rVV10's harmonic ones, of the whole molecule and of the surface's light atoms that it engages. A small imaginary one counts as real, and any under 50 cm⁻¹ is raised to that. Estimated vibrations come from a rule of ours, which turns a gas's rigid motions into soft vibrations and is fitted to calculated ones, so their prefactors are only typical ones. On 919 calculated states, most of them outside that fit, it misses the free energy's thermal part by 12% on average (about 13-fold in a rate at 280 °C), and by far more with bulky ligands, so it's shifted to match a like calculated state where there is one. For a bulky precursor that is bonded or reacting on an insulator's layer, that shift instead comes from fits of ours to how tightly its structure is held, made on about 4,000 calculated states. With each face left out in turn, they miss those states' thermal part by 5% on average (about threefold in a rate at 250 °C). They're less sure in the most crowded states, and at a top that is no saddle. On a conductor's layer the same fits are used, and are less sure, since they were made on insulators. They're corrected there by half of their mean miss on the clean face, for that precursor or else for others. Every site is taken to cover 0.2 nm², to match the calculated one, to ignore its neighbours and to trap each molecule that strikes it while it's empty. Desorption follows from that by detailed balance. “At once” marks a constant over kT/h, about 10¹³ s⁻¹, where this theory fails and no spread is given. A reaction's rate is how fast an unreacted site is converted for good, if that were its only reaction. A product can fall back until its by-product leaves, or until a further step uses it up, which is assumed to take a second. Only the time that a site spends unreacted is counted, so a rate can exceed that step's. A layer's group that leaves as a molecule counts as lost only once it's in the gas. An H atom that splits off an arriving molecule on a metal is assumed not to return. The rate includes the wait for a molecule, so it can't exceed the collisions, and methods that all reach that limit may still differ on the barrier. Tunnelling, other conformers and a weakly bound molecule's free gliding are left out, so the spread isn't the whole error. These are single steps on an ideal face, and not rates of growth.", "celsius": [150, 250, 350], "pressures_Pa": {"precursor": 10, "inhibitor": 100, "co-reactant": 100}}, "surfaces": {"Cu(111)": {"is": "bare Cu(111)", "work_function_eV": {"r²SCAN+rVV10": 4.94}}, "SiOCH": {"is": "methylated amorphous SiO₂ (a model of SiOCH), with 2.8 Si–CH₃ and 1.4 OH per nm²", "note": "This is one patch of 1.5 nm² of one glass, whose sites differ from each other and from other patches'. It has strained small rings, and hollows about 5 Å deep. Its methyls are all on top, where a real low-k film also has them inside, and often pores.", "slab's_band_edges_from_the_vacuum_eV": {"r²SCAN+rVV10": {"highest_filled": -7.73, "lowest_empty": -1.43}, "HSE06-D3(BJ)": {"highest_filled": -8.57, "lowest_empty": -1.24}}}}, "precursor_on_the_clean_surfaces": {"Cu(111)": {"cell": "1.48 nm², 108 atoms before the gas, 3×3 k-points and 540 eV", "whole_molecule": {"held_by": "1 bond between its O and the face's Cu", "shortest_distances_Å": {"its O to the face's Cu": 2.11}, "bader_charge_of_the_bound_molecule_e": -0.05, "binding_energy_eV": {"r²SCAN+rVV10": -1.31, "rev-vdW-DF2": -0.94, "optB88-vdW": -1.22, "spread": "0.37 eV (28%)"}, "vibrations": "calculated", "desorption": {"log10_prefactor_per_second_at_250_C": 18.3, "log10_rate_constant_per_second": {"r²SCAN+rVV10": [3.4, 6.3, 8.2], "rev-vdW-DF2": [7.8, 9.9, 11.2], "optB88-vdW": [4.4, 7.1, 8.9], "spread": [4.4, 3.6, 3.0]}}}, "fastest_reaction_by_r²SCAN+rVV10_at_250_C": {"equation": "Si(OH)(OtBu)₃ → C₁₂H₂₇O₄Si* + H*, by O–H scission", "doubts": ["Some of these results are doubtful; see the notes after them."], "sort": "scission of its O–H bond", "lengths_at_its_top_Å": {"O–H, parting": 1.36}, "bader_charge_of_the_gas's_atoms_at_its_end_e": -0.99, "barrier_eV": {"r²SCAN+rVV10": 0.89, "rev-vdW-DF2": 0.97, "optB88-vdW": 1.01, "spread": "0.12 eV (13%)"}, "reaction_energy_eV": {"r²SCAN+rVV10": -1.91, "rev-vdW-DF2": -1.18, "optB88-vdW": -1.46, "spread": "0.73 eV (38%)"}, "vibrations": "calculated", "log10_prefactor_per_second_at_250_C": 12.7, "notes_on_the_results": {"doubts": ["Its reaction energy is that of a lower form of the product, to which no way was calculated."]}}, "log10_rate_of_the_fastest_reaction_per_site_per_second": {"r²SCAN+rVV10": [3.9, 3.6, 2.9], "rev-vdW-DF2": [-0.3, -0.6, -0.7], "optB88-vdW": [2.5, 1.8, 1.3], "spread": [4.2, 4.2, 3.6]}, "other_reactions": [{"equation": "Si(OH)(OtBu)₃ → C₁₂H₂₇O₄Si* + H*, by C–H scission", "doubts": ["Some of these results are doubtful; see the notes after them."], "r²SCAN+rVV10": {"reaction_energy_eV": -0.69}, "notes_on_the_results": {"doubts": ["Its reaction energy is that of a lower form of the product, to which no way was calculated."]}}, {"equation": "Si(OH)(OtBu)₃ → Si(OtBu)₃* + OH*", "doubts": ["Some of these results are doubtful; see the notes after them."], "r²SCAN+rVV10": {"reaction_energy_eV": -0.45}, "notes_on_the_results": {"doubts": ["At 250 °C its product mostly falls back.", "Its reaction energy is that of a lower form of the product, to which no way was calculated."]}}]}, "SiOCH": {"cell": "1.45 nm², 109 atoms before the gas, 1×1 k-points and 540 eV", "whole_molecule": {"held_by": "1 hydrogen bond between its O and the face's H and 1 hydrogen bond between its H and the face's O", "shortest_distances_Å": {"its O to the face's H": 1.7, "its H to the face's O": 1.88}, "bader_charge_of_the_bound_molecule_e": 0.03, "binding_energy_eV": {"r²SCAN+rVV10": -1.09, "rev-vdW-DF2": -0.99, "optB88-vdW": -1.37, "HSE06-D3(BJ)": -1.19, "ωB97M-V": -1.14, "spread": "0.38 eV (35%)"}, "vibrations": "calculated", "desorption": {"log10_prefactor_per_second_at_250_C": 19.9, "log10_rate_constant_per_second": {"r²SCAN+rVV10": [8.2, 10.4, 11.9], "rev-vdW-DF2": [9.3, 11.4, 12.7], "optB88-vdW": [4.8, 7.7, 9.7], "HSE06-D3(BJ)": [7.0, 9.5, 11.2], "ωB97M-V": [7.5, 9.9, 11.5], "spread": [4.5, 3.7, 3.0]}}}, "fastest_reaction_by_r²SCAN+rVV10_at_250_C": {"equation": "O–H* + Si(OH)(OtBu)₃ → O–Si(OH)(OtBu)₂* + tBuOH", "sort": "exchange of its OtBu with the face's O–H", "lengths_at_its_top_Å": {"O–H, parting": 1.41, "Si–O, parting": 1.78, "H–O, forming": 1.06, "Si–O, forming": 2.14}, "barrier_eV": {"r²SCAN+rVV10": 1.18, "rev-vdW-DF2": 1.15, "optB88-vdW": 1.12, "HSE06-D3(BJ)": 1.25, "ωB97M-V": 1.19, "spread": "0.13 eV (11%)"}, "reaction_energy_with_the_by_product_in_the_gas_eV": {"r²SCAN+rVV10": -0.55, "rev-vdW-DF2": -0.49, "optB88-vdW": -0.69, "HSE06-D3(BJ)": -0.67, "ωB97M-V": -0.6, "spread": "0.20 eV (36%)"}, "the_same_with_the_product_settled_to_a_lower_form_which_the_rates_do_not_use_eV": {"r²SCAN+rVV10": -0.7, "rev-vdW-DF2": -0.65, "optB88-vdW": -0.88, "HSE06-D3(BJ)": -0.87, "ωB97M-V": -0.75, "spread": "0.23 eV (33%)"}, "desorption_barrier_of_the_by_product_eV": {"r²SCAN+rVV10": 0.57, "rev-vdW-DF2": 0.48, "optB88-vdW": 0.75, "HSE06-D3(BJ)": 0.54, "ωB97M-V": 0.64, "spread": "0.27 eV (47%)"}, "vibrations": "calculated", "log10_prefactor_per_second_at_250_C": 11.8}, "log10_rate_of_the_fastest_reaction_per_site_per_second": {"r²SCAN+rVV10": [-5.8, -5.5, -5.3], "rev-vdW-DF2": [-6.5, -6.1, -5.8], "optB88-vdW": [-1.8, -2.2, -2.5], "HSE06-D3(BJ)": [-5.4, -5.2, -5.0], "ωB97M-V": [-5.2, -5.0, -4.9], "spread": [4.7, 3.9, 3.3]}, "other_reactions": [{"equation": "OH* + Si(OH)(OtBu)₃ → C₁₂H₂₇O₄Si* + H₂O", "r²SCAN+rVV10": {"reaction_energy_with_the_by_product_in_the_gas_eV": -0.56, "the_same_with_the_product_settled_to_a_lower_form_which_the_rates_do_not_use_eV": -0.67}}, {"equation": "Si(OH)(OtBu)₃ → C₁₂H₂₇O₄Si* + H*, by O–H scission, opening one of the face's Si–O bonds", "doubts": ["Some of these results are doubtful; see the notes after them."], "r²SCAN+rVV10": {"reaction_energy_eV": -1.79}, "notes_on_the_results": {"doubts": ["A path with a saddle 0.44 eV lower was passed over, for its poorer product or its other stages.", "Its reaction energy is that of a lower form of the product, to which no way was calculated."]}}, {"equation": "O–H* + Si(OH)(OtBu)₃ → O–Si(OtBu)₃* + H₂O", "r²SCAN+rVV10": {"reaction_energy_with_the_by_product_in_the_gas_eV": -0.66}}]}}, "inhibitor_on_the_clean_surfaces": {"Cu(111)": {"cell": "0.88 nm², 64 atoms before the gas, 4×4 k-points and 510 eV", "whole_molecule": {"held_by": "1 bond between its N and the face's Cu", "shortest_distances_Å": {"its N to the face's Cu": 2.21}, "bader_charge_of_the_bound_molecule_e": 0.06, "binding_energy_eV": {"r²SCAN+rVV10": -1.18, "rev-vdW-DF2": -0.86, "optB88-vdW": -0.96, "spread": "0.32 eV (27%)"}, "vibrations": "calculated", "desorption": {"log10_prefactor_per_second_at_250_C": 17.2, "log10_rate_constant_per_second": {"r²SCAN+rVV10": [4.3, 6.8, 8.4], "rev-vdW-DF2": [8.1, 9.8, 11.0], "optB88-vdW": [6.9, 8.9, 10.2], "spread": [3.8, 3.0, 2.6]}}}, "fastest_reaction_by_r²SCAN+rVV10_at_250_C": {"equation": "aniline → NHPh* + H*, by N–H scission", "doubts": ["Some of these results are doubtful; see the notes after them."], "sort": "scission of its N–H bond", "lengths_at_its_top_Å": {"N–H, parting": 1.62}, "bader_charge_of_the_gas's_atoms_at_its_end_e": -0.78, "barrier_eV": {"r²SCAN+rVV10": 1.25, "rev-vdW-DF2": 1.4, "optB88-vdW": 1.56, "spread": "0.31 eV (25%)"}, "top_eV": {"r²SCAN+rVV10": 0.07, "rev-vdW-DF2": 0.54, "optB88-vdW": 0.6, "spread": "0.53 eV"}, "vibrations": "calculated", "log10_prefactor_per_second_at_250_C": 12.5, "notes_on_the_results": {"doubts": ["By r²SCAN+rVV10 at 250 °C its H could return within a second, so its rate holds only if that H is carried off.", "Its reaction energy is that of a lower form of the product, to which no way was calculated."]}}, "log10_rate_of_the_fastest_reaction_per_site_per_second": {"r²SCAN+rVV10": [0.6, 1.4, 1.3], "rev-vdW-DF2": [-3.9, -3.1, -2.5], "optB88-vdW": [-4.7, -3.7, -3.0], "spread": [5.3, 5.1, 4.3]}, "other_reactions": [{"equation": "aniline → C₆H₆N* + H*, by C–H scission"}]}, "SiOCH": {"cell": "1.45 nm², 109 atoms before the gas, 1×1 k-points and 540 eV", "whole_molecule": {"held_by": "1 hydrogen bond between its N and the face's H and 1 hydrogen bond between its H and the face's O", "shortest_distances_Å": {"its N to the face's H": 1.87, "its H to the face's O": 2.24}, "bader_charge_of_the_bound_molecule_e": 0.06, "binding_energy_eV": {"r²SCAN+rVV10": -0.93, "rev-vdW-DF2": -0.91, "optB88-vdW": -1.13, "HSE06-D3(BJ)": -1.05, "ωB97M-V": -0.98, "spread": "0.22 eV (24%)"}, "vibrations": "calculated", "desorption": {"log10_prefactor_per_second_at_250_C": 17.6, "log10_rate_constant_per_second": {"r²SCAN+rVV10": [7.8, 9.7, 10.9], "rev-vdW-DF2": [8.1, 9.9, 11.1], "optB88-vdW": [5.4, 7.8, 9.3], "HSE06-D3(BJ)": [6.3, 8.5, 9.9], "ωB97M-V": [7.2, 9.2, 10.5], "spread": [2.7, 2.1, 1.8]}}}, "fastest_reaction_by_r²SCAN+rVV10_at_250_C": {"equation": "aniline → NHPh* + H*, by N–H scission, opening one of the face's Si–O bonds", "doubts": ["Some of these results are doubtful; see the notes after them."], "sort": "scission of its N–H bond", "lengths_at_its_top_Å": {"N–H, parting": 1.48, "O–Si, parting": 1.95, "H–O, forming": 1.08, "N–Si, forming": 1.84}, "bader_charge_of_the_gas's_atoms_at_its_end_e": -0.11, "barrier_eV": {"r²SCAN+rVV10": 1.51, "rev-vdW-DF2": 1.56, "optB88-vdW": 1.6, "HSE06-D3(BJ)": 1.48, "ωB97M-V": 1.52, "spread": "0.12 eV (8%)"}, "top_eV": {"r²SCAN+rVV10": 0.58, "rev-vdW-DF2": 0.65, "optB88-vdW": 0.48, "HSE06-D3(BJ)": 0.43, "ωB97M-V": 0.53, "spread": "0.22 eV (38%)"}, "vibrations": "calculated", "log10_prefactor_per_second_at_250_C": 12.2, "notes_on_the_results": {"doubts": ["By r²SCAN+rVV10 at 250 °C its product mostly falls back, so its rate rests on the assumed further step, and would be higher if that is quicker."]}}, "log10_rate_of_the_fastest_reaction_per_site_per_second": {"r²SCAN+rVV10": [-7.3, -8.1, -7.2], "rev-vdW-DF2": [-9.6, -8.7, -7.4], "optB88-vdW": [-7.5, -7.0, -5.9], "HSE06-D3(BJ)": [-6.1, -7.3, -6.7], "ωB97M-V": [-6.7, -7.5, -7.1], "spread": [3.5, 1.7, 1.5]}, "other_reactions": [{"equation": "OH* + aniline → NHPh* + H₂O", "r²SCAN+rVV10": {"reaction_energy_with_the_by_product_in_the_gas_eV": 0.24}}]}}, "inhibitor_layers": {"Cu(111)": {"form": "a layer of C₆H₆N from aniline, held by N–Cu bonds (aniline → C₆H₆N* + ½ H₂)", "height_Å": 6.4, "bonds_to_the_face": {"N–Cu": {"for_each_molecule": 2.0, "mean_Å": 2.04}}, "share_of_the_face_hidden_from_above": 1.0, "widest_opening_from_above_Å": 0.1, "widest_opening_with_one_missing_Å": 1.8, "energy_of_adding_the_first_eV": {"r²SCAN+rVV10": -0.46, "rev-vdW-DF2": -0.1, "optB88-vdW": -0.18, "spread": "0.36 eV (78%)"}, "loss_by_H₂O": {"equation": "C₆H₆N* + H₂O → aniline + OH*", "doubts": ["Some of these results are doubtful; see the notes after them."], "top_eV": {"r²SCAN+rVV10": 0.11, "rev-vdW-DF2": 0.24, "optB88-vdW": 0.2, "spread": "0.13 eV (118%)"}, "reaction_energy_with_the_by_product_in_the_gas_eV": {"r²SCAN+rVV10": 0.24, "rev-vdW-DF2": 0.18, "optB88-vdW": 0.34, "spread": "0.16 eV (67%)"}, "the_same_with_the_product_settled_to_a_lower_form_which_the_rates_do_not_use_eV": {"r²SCAN+rVV10": 0.1, "rev-vdW-DF2": 0.03, "optB88-vdW": 0.17, "spread": "0.14 eV (140%)"}, "vibrations": "calculated", "log10_rate_per_molecule_per_second": {"r²SCAN+rVV10": [0.7, 0.9, 1.0], "rev-vdW-DF2": [-0.9, -0.4, 0.0], "optB88-vdW": [-0.5, 0.0, 0.3], "spread": [1.6, 1.3, 1.0]}, "notes_on_the_results": {"doubts": ["The layer is crowded, in that its weakest molecule gains 0.6 eV less than a lone one in r²SCAN+rVV10. Any one molecule's loss can relieve that, so a fast loss may only thin the layer."]}}, "notes_on_the_results": {"doubts": ["At 200 °C, with the inhibitor at 100 Pa and what it gives off at 0.1 Pa, this layer's free energy is about 1.2 eV a cell above that of the clean face, by r²SCAN+rVV10 and a lone molecule's thermal terms. So it would fill only with more of the inhibitor, or less of that gas."]}}, "SiOCH": {"form": "a layer of C₆H₆N and H from aniline, held by N–Si bonds, in which each molecule has opened one of the face's own bonds (aniline → C₆H₆N* + H*)", "doubts": ["Some of these results are doubtful; see the notes after them."], "height_Å": 5.3, "bonds_to_the_face": {"N–Si": {"for_each_molecule": 1.0, "mean_Å": 1.73}}, "hydrogen_bonds": {"the face's O–H to its N": {"for_each_molecule": 0.2, "mean_Å": 1.81}}, "share_of_the_face_hidden_from_above": 0.88, "widest_opening_from_above_Å": 2.2, "widest_opening_with_one_missing_Å": 3.1, "face's_protons_left_in_the_cell": {"O–H": 8}, "energy_of_adding_the_first_eV": {"r²SCAN+rVV10": -0.95, "rev-vdW-DF2": -0.88, "optB88-vdW": -1.04, "HSE06-D3(BJ)": -1.04, "ωB97M-V": -0.98, "spread": "0.16 eV (17%)"}, "notes_on_the_results": {"doubts": ["By r²SCAN+rVV10 this form wouldn't be taken up in 100 s at 100 Pa and then stay for a second, between 100 and 300 °C, so the layer may not form.", "Its first molecule's energy is -0.95 eV in r²SCAN+rVV10, where the separate calculation of its reactions on the clean face gave -0.54, at another site or in another pose or cell.", "The layer with a hole lies 0.5 eV above the best packing of as many molecules, and one of its face's atoms is 3.3 Å from its place on the clean face. So the hole may be more reactive than a site that was never filled."]}}}, "precursor_on_a_full_layer": {"Cu(111)": {"note": "These take the layer as given, though r²SCAN+rVV10 doesn't show it to stay at 350 °C.", "cell": "1.48 nm², with 212 atoms in the slab and its layer, 2×2 k-points and a cutoff of 540 eV", "not_searched": ["The clean face's reaction Si(OH)(OtBu)₃ → Si(OtBu)₃* + OH* wasn't searched here.", "The clean face's reaction Si(OH)(OtBu)₃ → C₁₂H₂₇O₄Si* + H*, by C–H scission wasn't searched here."], "whole_molecule": {"held_by": "no bond or hydrogen bond, going by distances", "shortest_distances_Å": {"its H to an inhibitor's C": 2.29}, "height_of_its_Si_above_the_undisturbed_layer's_highest_heavy_atom_Å": 3.3, "bader_charge_of_the_bound_molecule_e": -0.02, "binding_energy_eV": {"r²SCAN+rVV10": -0.77, "rev-vdW-DF2": -0.71, "optB88-vdW": -1.03, "spread": "0.32 eV (42%)"}, "vibrations": "estimated", "desorption": {"log10_rate_constant_per_second": {"r²SCAN+rVV10": [11.8, "at once", "at once"], "rev-vdW-DF2": [12.6, "at once", "at once"], "optB88-vdW": [8.7, 10.8, 12.2], "spread": [3.9, null, null]}}}, "fastest_reaction_by_r²SCAN+rVV10_at_250_C": {"equation": "[C₆H₆N]* + Si(OH)(OtBu)₃ → OH* + [C₆H₆N]Si(OtBu)₃, where the inhibitor's group is in square brackets", "doubts": ["Its way in between the inhibitors wasn't followed all the way from the gas, and may have a higher point.", "Some of these results are doubtful; see the notes after them."], "sort": "an attack at the N that anchors the inhibitor, with a ligand going to the face's Cu", "lengths_at_its_top_Å": {"Si–O, parting": 2.2, "Si–N, forming": 1.77}, "vibrations": "estimated", "log10_prefactor_per_second_at_250_C": 12.4, "notes_on_the_results": {"doubts": ["Its saddle wasn't followed down to the reactants and the products.", "The surface without what leaves was built afresh from the undisturbed layer, which gave a lower form than the search's own. No path to that form was searched.", "The search drew one of the face's own Cu atoms 6.2 Å up, and the energies include that. No barrier to that was calculated.", "The search drew one of the face's own Cu atoms 6.2 Å up in the products, and the energies include that. No barrier to that was calculated."]}}, "log10_rate_of_the_fastest_reaction_per_site_per_second": {"r²SCAN+rVV10": [-27.9, -23.3, -20.0], "rev-vdW-DF2": [-22.7, -19.0, -16.5], "optB88-vdW": [-17.9, -15.1, -13.2], "spread": [10.0, 8.2, 6.8]}, "other_reactions": [{"equation": "Si(OH)(OtBu)₃ → C₁₂H₂₇O₄Si* + H*, by O–H scission, with the H going to an inhibitor's C", "doubts": ["Its way in between the inhibitors wasn't followed all the way from the gas, and may have a higher point.", "Some of these results are doubtful; see the notes after them."], "notes_on_the_results": {"doubts": ["At 250 °C its product mostly falls back.", "Its saddle wasn't followed down to the reactants and the products.", "The search drew one of the face's own Cu atoms 5.2 Å up, and the energies include that. No barrier to that was calculated.", "The search drew one of the face's own Cu atoms 5.4 Å up in the products, and the energies include that. No barrier to that was calculated."]}}]}, "SiOCH": "It wasn't calculated, since this layer isn't shown to stay at any of these temperatures, by any of the methods."}, "precursor_on_a_layer_with_one_molecule_missing": {"Cu(111)": {"note": "These take the layer as given, though r²SCAN+rVV10 doesn't show it to stay at 350 °C.", "cell": "1.48 nm², with 199 atoms in the slab and its layer, 2×2 k-points and a cutoff of 540 eV", "not_searched": ["The clean face's reaction Si(OH)(OtBu)₃ → Si(OtBu)₃* + OH* wasn't searched here.", "The clean face's reaction Si(OH)(OtBu)₃ → C₁₂H₂₇O₄Si* + H*, by C–H scission wasn't searched here."], "whole_molecule": {"held_by": "no bond or hydrogen bond, going by distances", "shortest_distances_Å": {"its H to an inhibitor's C": 2.37}, "height_of_its_Si_above_the_undisturbed_layer's_highest_heavy_atom_Å": 2.8, "bader_charge_of_the_bound_molecule_e": -0.02, "binding_energy_eV": {"r²SCAN+rVV10": -0.85, "rev-vdW-DF2": -0.76, "optB88-vdW": -1.11, "spread": "0.35 eV (41%)"}, "vibrations": "estimated", "desorption": {"log10_prefactor_per_second_at_250_C": 19.7, "log10_rate_constant_per_second": {"r²SCAN+rVV10": [10.8, 12.5, "at once"], "rev-vdW-DF2": [11.9, "at once", "at once"], "optB88-vdW": [7.7, 10.0, 11.6], "spread": [4.2, null, null]}}}, "fastest_reaction_by_r²SCAN+rVV10_at_250_C": {"equation": "[C₆H₆N]* + Si(OH)(OtBu)₃ → OH* + [C₆H₆N]Si(OtBu)₃, where the inhibitor's group is in square brackets", "doubts": ["Its way in between the inhibitors wasn't followed all the way from the gas, and may have a higher point.", "Some of these results are doubtful; see the notes after them."], "sort": "an attack at the N that anchors the inhibitor, with a ligand going to the face's Cu", "lengths_at_its_top_Å": {"Si–O, parting": 2.58, "Si–N, forming": 1.8}, "vibrations": "estimated", "log10_prefactor_per_second_at_250_C": 13.1, "notes_on_the_results": {"doubts": ["Its saddle wasn't followed down to the reactants and the products.", "The surface without what leaves was built afresh from the undisturbed layer, which gave a lower form than the search's own. No path to that form was searched.", "The search drew one of the face's own Cu atoms 5.8 Å up, and the energies include that. No barrier to that was calculated.", "The search drew one of the face's own Cu atoms 5.4 Å up in the products, and the energies include that. No barrier to that was calculated."]}}, "log10_rate_of_the_fastest_reaction_per_site_per_second": {"r²SCAN+rVV10": [-26.1, -21.6, -18.6], "rev-vdW-DF2": [-23.5, -19.5, -16.8], "optB88-vdW": [-18.5, -15.5, -13.4], "spread": [7.6, 6.1, 5.2]}}, "SiOCH": "It wasn't calculated, since this layer isn't shown to stay at any of these temperatures, by any of the methods."}, "comparison": {"about": "These are calculated steps on ideal slabs, and no forecast of whether or where a film grows, even where the methods agree. A rule that we built on such steps called 22 of 50 published cases of selective deposition rightly (44%), where always saying “no selectivity” gets 25. What follows comes from the same states as the rates above. The precursor's uptake is how often an empty site gains it for at least a second. Where the bound molecule stays that long, every collision is assumed to count, less any that a calculated saddle before that state turns back. Otherwise it's the collisions times the chance of its likeliest reaction that leaves its central atom there. It has a range where a product can fall back or carry that atom off, or where the whole molecule, if it ignored its neighbours, would fill most sites but leaves within a second, as the further step that uses that state up takes a second or no time. Where r²SCAN+rVV10 has a by-product leave within that second, its calculated exit is the further step, and gives no range. By our own criterion the inhibitor stays where a lone molecule takes the layer's form within 100 s at 100 Pa, and then can't return to the gas within a second. A form that loses an H to a metal, or an acidic one to a bare metallic nitride's N or a metal's adsorbed O (whose hop to the metal is assumed), stays instead unless it's over 0.2 eV uphill in free energy, with that H adsorbed or gone as H₂ at 0.1 Pa, and always where we lack the H's energy. The layer is then taken to be complete, unless heat removes one of its molecules, or takes one over the top of a scission on a metal (other than a β hydrogen's), within a second, which may only thin it, and the precursor then has no rate. Nor has it where a form that wouldn't last crosses such a top, or loses one of two fragments other than H, sooner than it returns to the gas. Otherwise, where no form stays the surface is taken to be clean, though a few molecules may still break there, and where only another form does, whose layer wasn't calculated, the precursor has no rate. A layer is full by our own cut-off on what a further molecule gains, and a missing molecule's site is as it was before the inhibitor came. Further bonds, cross-links and reactions of a molecule's leftover ligands are left out, and only a few sorts of loss were searched. A form that has given off a by-product is assumed not to return, though on a hydroxylated oxide it might, by taking a neighbouring OH's proton.", "the_inhibitor's_fate": {"Cu(111)": {"note": "These leave out its decomposition, which has no calculated rate.", "r²SCAN+rVV10": ["stays but may not fill its layer", "stays only if its by-product can't return", "doesn't stay"], "rev-vdW-DF2": ["doesn't stay", "doesn't stay", "doesn't stay"], "optB88-vdW": ["doesn't stay", "doesn't stay", "doesn't stay"]}, "SiOCH": {"r²SCAN+rVV10": ["doesn't stay by the paths that were found", "doesn't stay by the paths that were found", "doesn't stay"], "rev-vdW-DF2": ["doesn't stay by the paths that were found", "doesn't stay by the paths that were found", "doesn't stay"], "optB88-vdW": ["doesn't stay by the paths that were found", "doesn't stay by the paths that were found", "doesn't stay"], "HSE06-D3(BJ)": ["doesn't stay by the paths that were found", "doesn't stay by the paths that were found", "doesn't stay"], "ωB97M-V": ["doesn't stay by the paths that were found", "doesn't stay by the paths that were found", "doesn't stay"]}}, "log10_of_the_precursor's_uptake_on_Cu(111)_over_that_on_SiOCH": {"without the inhibitor": {"r²SCAN+rVV10": [9.9, 9.1, 8.2], "rev-vdW-DF2": [6.3, 5.5, 5.1], "optB88-vdW": [4.4, 4.1, 3.8], "spread": [5.5, 5.0, 4.4]}}, "at_250_C": {"the inhibitor": "By r²SCAN+rVV10, on Cu(111) the inhibitor stays only if its by-product can't return, and on SiOCH it doesn't stay by the paths that were found. On Cu(111) the layer's form lasts only if the H that it loses is carried off. On Cu(111) H₂O removes a better-held molecule of the layer in about 10^-1 s (C₆H₆N* + H₂O → aniline + OH*, +0.2 eV), which may only thin it, as it's crowded. What that leaves can differ from the calculated gap. On Cu(111) the full layer's free energy is about 1.7 eV a cell above that of the clean face, with its by-product at 0.1 Pa, so it may not fill. On Cu(111) no rate is given for the layer's loss by heat. By rev-vdW-DF2 and optB88-vdW, on Cu(111) it doesn't stay.", "without the inhibitor": "By r²SCAN+rVV10, on Cu(111) the precursor is taken up by reacting (Si(OH)(OtBu)₃ → C₁₂H₂₇O₄Si* + H*, by O–H scission), at about 10^4 s⁻¹. On SiOCH the precursor is taken up by reacting (O–H* + Si(OH)(OtBu)₃ → O–Si(OH)(OtBu)₂* + tBuOH), at about 10^-5 s⁻¹. Its calculated uptake is at least tenfold faster on Cu(111) by all 3 methods."}}, "run_times": {"about": "Measured hours of all the calculations that this pair draws on, most of which other records share. A card is a GPU.", "programs": ["dft", "dft", "PET-MAD-S 1.6.0", "dft-python", "simple-dftd3 1.7"], "r²SCAN+rVV10": {"core_hours": 2117.68}, "rev-vdW-DF2": {"core_hours": 274.0}, "optB88-vdW": {"core_hours": 271.42}, "HSE06-D3(BJ)": {"core_hours": 38.1, "card_hours": 0.08}, "ωB97M-V": {"core_hours": 117.3, "card_hours": 0.16}, "searches, and other runs": {"core_hours": 882.05, "card_hours": 0.34}}}